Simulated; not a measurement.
{"material": "GaN with In on 50% of the cation sites, stress-free", "series": ["GaN with 24 X on cation sites, in a cell of 48 formula units, stress-free: the element X changes", "GaN with n In on cation sites, in a cell of 48 formula units, stress-free: the number n changes"], "method": "Plane-wave PAW DFT in our DFT code, with static nuclei, in a neutral periodic cell of 48 formula units, Ga24In24N48. Structures were searched with the learned potential PET-MAD, which also proposed the steps, and relaxed on r²SCAN+rVV10's forces at the k-point (¼, ¼, ¼). Values in r²SCAN, PBEsol and LDA are each relaxed again in that functional, on its own lattice, and HSE06's are single points on the r²SCAN+rVV10 structures. Energies, gaps and charges are taken on four k-points that include Γ, after a search for lower electronic states, which also tries spin in the main method, and in the others if the gap is narrow. A gap is between the last filled and the first empty level there, a defect's included. The smooth cutoff is centred at 570 eV, or 510 eV in HSE06. The cell's size and c/a are free, and it keeps its hexagonal or cubic shape. The cations are in one fixed quasi-random arrangement. Coordinations are Hoppe's effective ones, with their weighted bond lengths. The layered structure is the wurtzite's own cell, relaxed with each column's mean buckling held at zero, so it needn't be a minimum. Rock salt and zinc blende have a quasi-random arrangement of their own. Two cells' levels are lined up by the mean electrostatic potential at their N atoms. There is no vibrational, surface or interface energy.", "known_errors": ["The checks against measurements give mean differences, for r²SCAN+rVV10 unless another method is named. Our marks were set beforehand. A value's is in brackets, and changes between compositions or stresses have to be within 50% of their size, with 80% going the right way.", "The lattice constant a, against AlScN and GaScN films: 0.8% off on 13 values (mark 1%); the changes are 31% off; 9 of 9 go the right way. This met our marks.", "The ratio c/a, against AlScN, AlBN, GaScN and ZnMgO films: 0.9% off on 20 values (mark 1.5%); the changes are 33% off; 12 of 12 go the right way. This met our marks.", "The HSE06 gap, against AlScN, AlBN, AlYN and ZnMgO films: 12% off on 13 values (mark 10%); the changes are 39% off; 7 of 8 go the right way. This missed our marks.", "The dopant's share past which rock salt is lower than wurtzite, against where it first appears in films: 33% off on 4 values (mark 25%). This missed our marks. It's 49% against 35 to 40% in AlScN, 37% against 58% in ZnMgO, and 19% against 30% in AlCrN.", "Other dopants weren't checked, nor the effects of vacancies or strain.", "VASP's r²SCAN+rVV10 differs by 1% on 7 energies (of 339 meV per formula unit on average).", "In undoped crystals, on 33 energies (of 350 meV per formula unit on average), the differences from the RPA are 3% for r²SCAN+rVV10, 5% for r²SCAN, 9% for PBEsol, 6% for LDA and 4% for HSE06.", "A doped cell's stress-free phases are searched twice, the second time harder. So a lower form may remain.", "Another quasi-random arrangement of the dopants changed 36 energies between phases by 5% on average, and 27 meV per formula unit at most."], "doubts": ["Some of these results are doubtful; see the notes after them."], "energy_over_the_wurtzite_phase_meV_per_formula_unit": {"layered hexagonal (held flat)": {"r²SCAN+rVV10": 372.0, "r²SCAN": 379.8, "PBEsol": 364.3, "LDA": 379.1, "HSE06": 387.4, "methods_agree_on_the_sign": "yes"}, "rock salt": {"r²SCAN+rVV10": 612.0, "PBEsol": 613.7, "LDA": 628.2, "HSE06": 708.2, "methods_agree_on_the_sign": "yes among these, but there is no value in r²SCAN"}, "zinc blende": {"r²SCAN+rVV10": 14.5, "r²SCAN": 14.8, "PBEsol": 11.2, "LDA": 10.1, "HSE06": 19.1, "methods_agree_on_the_sign": "yes"}}, "lowest_of_these": {"r²SCAN+rVV10": "wurtzite", "r²SCAN": "wurtzite", "PBEsol": "wurtzite", "LDA": "wurtzite", "HSE06": "wurtzite"}, "changes": {"from": "GaN, stress-free", "the layered hexagonal (held flat) phase's energy over the wurtzite phase's, in meV per formula unit": {"r²SCAN+rVV10": -118.2, "r²SCAN": -115.6, "PBEsol": -103.8, "LDA": -107.9, "HSE06": -102.3, "methods_agree_on_the_sign": "yes"}, "the rock salt phase's energy over the wurtzite phase's, in meV per formula unit": {"r²SCAN+rVV10": -279.3, "PBEsol": -246.8, "LDA": -252.4, "HSE06": -246.9, "methods_agree_on_the_sign": "yes among these, but there is no value in r²SCAN"}, "the zinc blende phase's energy over the wurtzite phase's, in meV per formula unit": {"r²SCAN+rVV10": 0.8, "r²SCAN": 0.8, "PBEsol": -0.4, "LDA": -0.7, "HSE06": 0.2, "methods_agree_on_the_sign": "too close to tell"}, "the wurtzite phase's gap, in eV": {"r²SCAN+rVV10": -1.47, "r²SCAN": -1.46, "PBEsol": -1.36, "LDA": -1.45, "HSE06": -1.58, "methods_agree_on_the_sign": "yes"}, "the wurtzite phase's last filled and first empty levels, in eV": {"HSE06": [0.17, -1.42]}}, "phases": {"wurtzite": {"search": "PET-MAD relaxed 51 starts, of which 51 kept this phase, and r²SCAN+rVV10 refined 2.", "r²SCAN+rVV10": {"a_A": 3.356, "c_A": 5.433, "c_over_a": 1.619, "mean_u": 0.3784, "least_and_most_buckling_of_a_column_A": [0.56, 0.78], "volume_per_cation_site_A3": 26.5, "by_element": {"Ga": {"coordination": 4.0, "bond_A": 1.967, "bader_charge_e": 1.65}, "In": {"coordination": 4.0, "bond_A": 2.138, "bader_charge_e": 1.56}, "N": {"coordination": 3.8, "bond_A": 2.033, "bader_charge_e": -1.61}}}, "r²SCAN": {"a_A": 3.365, "c_A": 5.447}, "PBEsol": {"a_A": 3.359, "c_A": 5.443}, "LDA": {"a_A": 3.327, "c_A": 5.396}, "gap_eV": {"r²SCAN+rVV10": 0.9, "r²SCAN": 0.9, "PBEsol": 0.53, "LDA": 0.68, "HSE06": 1.68}}, "layered hexagonal (held flat)": {"r²SCAN+rVV10": {"a_A": 3.514, "c_A": 4.831, "c_over_a": 1.375, "mean_u": 0.5, "least_and_most_buckling_of_a_column_A": [0.0, 0.0], "volume_per_cation_site_A3": 25.83, "by_element": {"Ga": {"coordination": 3.5, "bond_A": 1.966, "bader_charge_e": 1.67}, "In": {"coordination": 4.3, "bond_A": 2.174, "bader_charge_e": 1.63}, "N": {"coordination": 3.6, "bond_A": 2.051, "bader_charge_e": -1.65}}}, "r²SCAN": {"a_A": 3.515, "c_A": 4.883}, "PBEsol": {"a_A": 3.515, "c_A": 4.855}, "LDA": {"a_A": 3.485, "c_A": 4.802}, "gap_eV": {"r²SCAN+rVV10": 0.88, "r²SCAN": 0.86, "PBEsol": 0.49, "LDA": 0.7, "HSE06": 1.62}, "last_filled_and_first_empty_levels'_shifts_from_the_wurtzite_phase_eV": {"HSE06": [0.06, 0.01]}}, "rock salt": {"search": "PET-MAD relaxed 59 starts, of which 58 kept this phase, and r²SCAN+rVV10 refined 4.", "r²SCAN+rVV10": {"a_A": 4.485, "volume_per_cation_site_A3": 22.55, "by_element": {"Ga": {"coordination": 4.8, "bond_A": 2.08, "bader_charge_e": 1.67}, "In": {"coordination": 5.8, "bond_A": 2.287, "bader_charge_e": 1.67}, "N": {"coordination": 5.0, "bond_A": 2.168, "bader_charge_e": -1.67}}}, "PBEsol": {"a_A": 4.504}, "LDA": {"a_A": 4.456}, "gap_eV": {"r²SCAN+rVV10": 1.0, "PBEsol": 0.5, "LDA": 0.76, "HSE06": 1.65}, "last_filled_and_first_empty_levels'_shifts_from_the_wurtzite_phase_eV": {"HSE06": [0.25, 0.22]}}, "zinc blende": {"search": "PET-MAD relaxed 51 starts, of which 51 kept this phase, and r²SCAN+rVV10 refined 2.", "r²SCAN+rVV10": {"a_A": 4.733, "volume_per_cation_site_A3": 26.51, "by_element": {"Ga": {"coordination": 4.0, "bond_A": 1.966, "bader_charge_e": 1.64}, "In": {"coordination": 4.0, "bond_A": 2.14, "bader_charge_e": 1.54}, "N": {"coordination": 3.8, "bond_A": 2.033, "bader_charge_e": -1.59}}}, "r²SCAN": {"a_A": 4.745}, "PBEsol": {"a_A": 4.739}, "LDA": {"a_A": 4.695}, "gap_eV": {"r²SCAN+rVV10": 0.75, "r²SCAN": 0.75, "PBEsol": 0.39, "LDA": 0.55, "HSE06": 1.51}, "last_filled_and_first_empty_levels'_shifts_from_the_wurtzite_phase_eV": {"HSE06": [0.0, -0.17]}}}, "r²SCAN+rVV10_structure_of_the_wurtzite_phase": {"cell_A": [[10.069, 0.0, 0.0], [0.0, 11.627, 0.0], [0.0, 0.0, 10.866]], "fractional_positions": {"Ga": "0.9945 0.0075 0.0001; 0.1621 0.2449 0.9950; 0.9930 0.0076 0.5016; 0.1570 0.2515 0.5039; 0.9948 0.1723 0.7491; 0.1575 0.4114 0.7477; 0.9952 0.6655 0.2583; 0.9920 0.4951 0.5070; 0.9941 0.6583 0.7445; 0.3349 0.1742 0.2547; 0.5048 0.4143 0.2533; 0.5084 0.2516 0.4971; 0.5074 0.9224 0.2554; 0.5068 0.9194 0.7481; 0.8337 0.2504 0.9871; 0.6724 0.0032 0.5012; 0.8340 0.2504 0.5094; 0.6708 0.1666 0.7420; 0.8319 0.4150 0.7467; 0.6687 0.4958 0.9956; 0.8341 0.9137 0.2576; 0.6754 0.4972 0.5037; 0.8346 0.7445 0.5009; 0.6762 0.6625 0.7485", "In": "0.9974 0.1669 0.2485; 0.1631 0.4125 0.2520; 0.9938 0.4934 0.9933; 0.1564 0.7515 0.0022; 0.1625 0.9222 0.2488; 0.1548 0.7511 0.4993; 0.1608 0.9208 0.7518; 0.3362 0.0049 0.0058; 0.5048 0.2515 0.0026; 0.3367 0.0085 0.4947; 0.3328 0.1693 0.7436; 0.5072 0.4156 0.7456; 0.3309 0.4919 0.0012; 0.5065 0.7497 0.9946; 0.3352 0.6680 0.2517; 0.3329 0.4902 0.4983; 0.5111 0.7541 0.5060; 0.3317 0.6658 0.7486; 0.6744 0.0029 0.0004; 0.6695 0.1649 0.2549; 0.8285 0.4175 0.2529; 0.8373 0.7496 0.0020; 0.6675 0.6666 0.2518; 0.8336 0.9154 0.7412", "N": "0.9824 0.9960 0.1809; 0.1764 0.2411 0.1771; 0.9944 0.1696 0.4475; 0.1472 0.4103 0.4484; 0.9973 0.0177 0.6801; 0.1519 0.2532 0.6841; 0.9976 0.1680 0.9345; 0.1624 0.4002 0.9293; 0.9973 0.5116 0.1898; 0.1524 0.7446 0.2005; 0.9852 0.6540 0.4387; 0.1514 0.9288 0.4457; 0.9962 0.4952 0.6902; 0.1492 0.7449 0.6950; 0.9976 0.6610 0.9211; 0.1541 0.9284 0.9502; 0.3485 0.0103 0.2062; 0.4934 0.2543 0.2004; 0.3310 0.1885 0.4384; 0.5193 0.4124 0.4370; 0.3450 0.9912 0.6911; 0.5137 0.2440 0.6764; 0.3247 0.1757 0.9389; 0.5115 0.4222 0.9392; 0.3452 0.4917 0.2002; 0.5012 0.7670 0.1929; 0.3351 0.6681 0.4489; 0.5164 0.9263 0.4341; 0.3197 0.4885 0.6951; 0.5174 0.7540 0.7037; 0.3295 0.6659 0.9451; 0.5036 0.9211 0.9262; 0.6722 0.9889 0.1977; 0.8316 0.2522 0.1675; 0.6737 0.1671 0.4521; 0.8329 0.4109 0.4519; 0.6593 0.0060 0.6822; 0.8326 0.2520 0.6904; 0.6774 0.1715 0.9236; 0.8197 0.4086 0.9280; 0.6544 0.4959 0.1774; 0.8446 0.7548 0.2000; 0.6797 0.6568 0.4475; 0.8346 0.9148 0.4441; 0.6803 0.5049 0.6831; 0.8355 0.7384 0.6821; 0.6735 0.6525 0.9301; 0.8475 0.9208 0.9362"}}, "notes_on_the_results": {"doubts": ["In r²SCAN, the rock salt phase distorted past our own limit of 0.40 Å rms. It ended 0.50 Å rms from that lattice's sites."]}, "run_times": ["one phase's search with PET-MAD, and its r²SCAN+rVV10 relaxations in our DFT code, 3 runs (96 atoms): 119 to 176 s each on 4 vCPUs (AMD EPYC).", "one phase's search with PET-MAD, and its r²SCAN+rVV10 relaxations in our DFT code, 3 runs (96 atoms): 120 to 468 s each on 8 vCPUs (AMD EPYC).", "one route's r²SCAN+rVV10 relaxations and elastic bands in our DFT code, with starts and steps from PET-MAD (96 atoms): 816 s on 4 vCPUs (AMD EPYC).", "r²SCAN+rVV10 single points in our DFT code, with a search for lower electronic states and Bader charges (96 atoms): 419 s on 16 vCPUs (AMD EPYC).", "the phases, bands and saddle relaxed again in r²SCAN, in our DFT code, with steps from PET-MAD (96 atoms): 1,089 s on 8 vCPUs (AMD EPYC).", "r²SCAN single points in our DFT code, with a search for lower electronic states (96 atoms): 73 s on 16 vCPUs (AMD EPYC).", "the phases, bands and saddle relaxed again in PBEsol, in our DFT code, with steps from PET-MAD (96 atoms): 642 s on 8 vCPUs (AMD EPYC).", "PBEsol single points in our DFT code, with a search for lower electronic states (96 atoms): 408 s on 16 vCPUs (AMD EPYC).", "the phases, bands and saddle relaxed again in LDA, in our DFT code, with steps from PET-MAD (96 atoms): 483 s on 8 vCPUs (AMD EPYC).", "LDA single points in our DFT code, with a search for lower electronic states (96 atoms): 267 s on 16 vCPUs (AMD EPYC).", "HSE06 single points in our DFT code, with a search for lower electronic states (96 atoms): 171 s on one H200."]}